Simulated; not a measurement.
{"formula": "C16H12FNO5S", "space_group": "P-1", "property": "refractive index and optical absorption", "method": {"name": "r²SCAN+rVV10 by independent particles, moved to HSE06's gap, without excitons, local fields, phonons or spin–orbit coupling", "program": "dft", "known_error": "In our tests on three crystals of molecules or rare-gas atoms the refractive index was 6 to 9% too high, partly because their relaxed cells are denser than the measured ones."}, "notes": ["Local fields, which are strong in a molecule or a molecular ion, would lower the index most along its bonds, and can halve the birefringence, though they hardly changed a carbonate's.", "The onsets rest on HSE06's gap, which is too narrow in such crystals, and leave out excitons, which lower a real edge and so take back much of that error, or reverse it. In our two tests, that gap lay 0.3 and 0.4 eV above the measured edge of absorption.", "Coordinates of k are in the reciprocal axes of the conventional cell.", "The remaining notes are on the crystal's structure and ground state.", "In a crystal of molecules, the gap in r²SCAN+rVV10 was typically 35 to 45% narrower than by G₀W₀ in our tests."], "caution": "The crystal's structure or ground state is in some doubt; see the notes after the results.", "values": {"refractive_index_at_long_wavelengths": 1.73, "electronic_permittivity": 2.99, "refractive_index_at_589_nm": 1.77, "refractive_index_at_589_nm_by_polarisation": {"at 53° from b": 1.65, "at 38° from b": 1.79, "at 33° from a": 1.87}, "birefringence_at_long_wavelengths": 0.198, "birefringence_at_589_nm": 0.221, "abbe_number": 25, "onset_of_direct_absorption_at_1_per_μm_eV": 4.48, "onset_above_band_gap_eV": 0.04, "onset_of_direct_absorption_at_10_per_μm_eV": 4.99, "direct_absorption_at_589_nm_per_μm": 0, "efficiency_of_an_ideal_solar_cell_0.5_μm_thick_by_direct_absorption_percent": 0.0}, "structure": {"cell": {"a": 7.941, "b": 8.875, "c": 11.246, "alpha": 91.39, "beta": 71.61, "gamma": 80.84}, "sites": [["C", "2i", 0.0593, 0.2587, 0.3914], ["C", "2i", -0.0232, 0.3565, 0.862], ["C", "2i", 0.0452, 0.4383, 0.7577], ["C", "2i", 0.194, 0.6873, 0.1155], ["C", "2i", 0.1636, 0.1192, 0.4246], ["C", "2i", 0.0784, 0.3195, 0.9421], ["C", "2i", 0.2045, 0.9809, 0.3517], ["C", "2i", 0.2117, 0.1256, 0.5334], ["C", "2i", 0.2104, 0.4844, 0.7328], ["C", "2i", 0.2888, 0.8493, 0.3884], ["C", "2i", 0.244, 0.3657, 0.9175], ["C", "2i", 0.2572, 0.9507, 0.7839], ["C", "2i", 0.2931, 0.9948, 0.5712], ["C", "2i", 0.3303, 0.8574, 0.4984], ["C", "2i", 0.3088, 0.4486, 0.8143], ["C", "2i", 0.3473, 0.9627, 0.8807], ["H", "2i", 0.0047, 0.7704, 0.6769], ["H", "2i", 0.0416, 0.6777, 0.5256], ["H", "2i", 0.0251, 0.2564, 0.023], ["H", "2i", 0.168, 0.9751, 0.2668], ["H", "2i", 0.1871, 0.2324, 0.5893], ["H", "2i", 0.2634, 0.5429, 0.6493], ["H", "2i", 0.3223, 0.7408, 0.3329], ["H", "2i", 0.2466, -0.0182, 0.9737], ["H", "2i", 0.3236, 0.3377, 0.9788], ["H", "2i", 0.4354, 0.8532, 0.8767], ["H", "2i", 0.4381, 0.4847, 0.7964], ["H", "2i", 0.5707, -0.0521, 0.1368], ["O", "2i", -0.0473, 0.4561, 0.6711], ["O", "2i", 0.1211, 0.8995, 0.796], ["O", "2i", 0.2982, 0.3449, 0.1935], ["O", "2i", 0.2868, 0.4423, 0.4054], ["O", "2i", 0.3512, 1.0046, 0.6746], ["N", "2i", 0.3332, 0.7229, 0.0981], ["S", "2i", 0.1983, 0.3933, 0.3224], ["F", "2i", 0.4104, 0.7316, 0.5362]], "relaxed_in": "r²SCAN+rVV10", "starting_structure": "a measured one from the Crystallography Open Database"}, "ground_state": {"method": "r²SCAN+rVV10", "program": "dft", "energy_above_hull_meV_per_atom": 297, "magnetic_order": "none"}, "notes_on_the_results": {"notes": ["Every transition is moved up by 0.82 eV, which makes the least direct gap 4.48 eV, as in HSE06. The band gap in HSE06 is 4.44 eV, and without phonons nothing is absorbed between the two.", "The transition across r²SCAN+rVV10's least direct gap, at a point near k = (0.33, −0.04, 0.4), is weak: its Kane energy 2|p|²/m is 0.12 eV, as a mean over polarisations. The first transition at that point whose mean Kane energy is 1 eV or more lies 0.52 eV higher.", "Some polarisation reaches 1 per μm at 4.48 eV, and at 5.13 eV all of them do, a spread of 0.65 eV. The first polarisation lies at 35° from b and the last at 44° from b, 77° apart. In between, the strongest absorption falls back to 1.9 per μm, at 4.93 eV.", "Up to 11 eV, the mean ε₂, smoothed by 0.1 eV, has peaks of 5.7 at 5.4 eV, 4.5 at 5.9 eV, 1.2 at 8.1 eV and 2.1 at 9.2 eV.", "The remaining notes are on the crystal's structure and ground state.", "The crystal's relaxation moved far from the starting structure.", "Its volume ends 5% smaller than in the measured structure from which it began. The calculation leaves out thermal and zero-point expansion."]}, "run_times": {"this_property": ["HSE06 single point with band energies (72 atoms, 12 k-points, bands at 7 k-points): 99 s on 32 vCPUs (Intel Xeon).", "r²SCAN+rVV10 single point with independent-particle optics (72 atoms, 24 k-points, 12-point k-mesh for the optics, 301 bands, k·p interpolation between the k-points): 70 s on 16 vCPUs (Intel Xeon).", "r²SCAN+rVV10 single point with independent-particle optics (72 atoms, 24 k-points, 1 k-point for the optics, 110 empty bands): 53 s on 16 vCPUs (Intel Xeon).", "Together these used 86 vCPU-minutes."]}}